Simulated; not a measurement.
{"formula": "BaRuZnP", "space_group": "P4/nmm", "property": "optical response and colour of a metal", "method": {"name": "r²SCAN", "program": "dft", "known_error": "In our tests on 21 metals, its reflectance near 633 nm missed the measured one by 4 percentage points in the median, but by 19 to 28 in copper, TiN and AuAl₂, and in an earlier test by 38 in VN."}, "notes": ["The spectrum is that of independent particles, without local fields or spin–orbit coupling. The free electrons' damping isn't calculated, but taken as 0.1 eV. The transitions between bands are smeared by 0.1 eV, and their lifetimes, which would smooth peaks and dips, are left out.", "A reflectance is a flat surface's at normal incidence, and the colour is that of its mirror reflection in daylight. They and ε are means over polarisations. The film is free-standing and has that mean ε, and the sunlight is AM1.5G. The sphere is far smaller than the wavelength, and a value for a range is a mean over photon energy. The dip is the lowest clear local minimum from 390 to 750 nm, and its place is only rough.", "The lowest plasmon is taken as the first energy at which ε₁ rises through zero with an ε₂ under 2, or under 5 if that zero is sharp. The strongest peak of energy loss can lie far higher. Over 8 eV ε₁ often grazes zero, so the plasmon can be many eV wide, and another zero could have counted. Its energy hasn't been tested against measurement."], "structure": {"origin_choice": 2, "cell": {"a": 4.005, "c": 11.932}, "sites": [["Ba", "2c", 0.25, 0.25, 0.2459], ["Ru", "2a", 0.75, 0.25, 0], ["Zn", "2b", 0.75, 0.25, 0.5], ["P", "2c", 0.25, 0.25, 0.9021]], "relaxed_in": "r²SCAN", "starting_structure": "a calculated one from the Alexandria database"}, "values": {"unscreened_plasma_energy_of_free_electrons_eV": 3.79, "least_unscreened_plasma_energy_over_polarisations_eV": 1.53, "polarisation_of_plasmon_and_onset": "across c", "lowest_plasmon_eV": 10.23, "interband_onset_eV": null, "reflectance_percent": {"450 nm": 34, "550 nm": 50, "633 nm": 51, "650 nm": 51}, "permittivity_at_633_nm": {"ε1": -2.5, "ε2": 14}, "dip_in_reflectance": {"wavelength_nm": 440, "reflectance_percent": 34}, "interband_ε2": {"0.5 eV": 28, "0.75 eV": 22, "1 eV": 21, "1.25 eV": 24, "1.5 eV": 16, "2 eV": 13, "3 eV": 11, "5 eV": 5.2}, "plasmonic_quality_−ε1/ε2_at_633_nm": 0.18, "colour_CIELAB": {"L*": 75, "a*": -2, "b*": 14, "C*": 14}, "sunlight_absorbed_by_an_opaque_piece_percent": 48, "daylight_through_a_10_nm_film_percent": 38, "width_of_hyperbolic_range_eV": 0.0, "absorption_of_a_small_sphere_in_water_um2_per_um3": {"400 to 700 nm": 22, "700 to 1350 nm": 7.0}, "mean_interband_ε2_from_800_to_2500_nm": 22}, "ground_state": {"method": "r²SCAN", "program": "dft", "energy_above_hull_meV_per_atom": 102, "magnetic_order": "none"}, "notes_on_the_results": {"notes": ["The free electrons' plasma energy is 3.79 eV (4.5 across c and 1.5 along c). The plasmon is given for light polarised across c, where the crystal conducts best. That polarisation's ε₁ first rises through zero at 2.68 eV, but with an ε₂ of 7.6 that is too damped to count as a plasmon. The lowest zero that is sharp, or has little loss, is the plasmon at 10.23 eV.", "Up to 8 eV, the mean ε₂ of the transitions between bands has local peaks of 11 at 3.0 eV and 5.9 at 5.5 eV. For light polarised across c, the ε₂ of the transitions between bands is already over 1 at 0.3 eV, the lowest energy that is looked at, so no onset is given. A clear window, in which it stays under 1 just above the plasmon, is looked for only where the plasmon lies under 5 eV.", "At 633 nm, by axis, ε is −3.9 + 15i across c and 0.43 + 11i along c. Depending on the polarisation, it reflects 55% across c and 44% along c, a contrast of 11 points.", "Between 0.5 and 5 eV, a small sphere of it in water absorbs with its most prominent peak at 4.20 eV, where its cross-section for each volume is 69 μm² per μm³ and ε is −1.7 + 4.4i for the polarisation that absorbs most. The sphere's plasmon needs ε₁ near −3.5 and a small ε₂.", "From 0.3 eV, the lowest energy that is looked at, to 2.26 eV, ε₁ is negative for one polarisation and positive for another, and that is the widest of several such stretches. But to count as hyperbolic it has to be larger in size than ε₂ in both, and no such range is 0.05 eV wide. Within that stretch it comes nearest at 0.46 eV, where ε is −76 + 55i across c and 19 + 20i along c."]}, "run_times": {"this_property": ["r²SCAN single point with independent-particle optics (8 atoms, 324 k-points, 162-point k-mesh for the optics, 120 bands, k·p interpolation between the k-points): 56 s on 4 vCPUs (AMD EPYC)."]}}